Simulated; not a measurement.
{"formula": "DyCu4In", "space_group": "F-43m", "property": "relaxed structure and formation energy", "method": {"name": "r²SCAN", "program": "our DFT code", "known_error": "On compounds of trivalent lanthanides with 4f in the core in our tests, it missed measured volumes by 1.5% and five formation enthalpies by 0.1 eV per atom on average. Its competing phases and elements may have used one too. Put on one zero, their energies agreed within 0.13 meV per atom in nine of ten, but about one magnetic run in fifty ended in another state."}, "notes": ["A learned potential took the relaxation's first steps, and DFT finished it. No distortion of lower symmetry was looked for, except any that an order of spins or orbitals brings, so the crystal may be unstable against one.", "The hull is built from a list of measured and predicted phases of these elements, in the same method. Most of those were relaxed by a learned potential and then loosely by DFT, which in a few left the potential's cell as it was.", "The states at the Fermi level are averaged over about 0.1 eV.", "The formation energy is relative to hcp Dy (taken without spin, though weak 5d moments would lower it by about 20 meV per atom), fcc Cu and tetragonal In.", "Our list of phases has no other structure of this formula, so none was compared.", "Dy is calculated as trivalent, with its 4f electrons held in the core, so their moment and levels are left out. Its PAW file is pslibrary's, regenerated with an added f projector that was set by agreement with VASP.", "Holding 4f in the core leaves false steps in formation energy from one lanthanide to the next. The energy above the hull mostly cancels these steps. A frozen 4f shell overstates the lanthanides' contraction. In our r²SCAN tests against measured cells, insulators' volumes were typically 2% too large with Pr or Nd and 1 to 2% too small with Dy to Tm, against 0.5% too large with Y, La or Lu."], "structure": {"cell": {"a": 7.162}, "sites": [["Dy", "4a", 0, 0, 0], ["Cu", "16e", 0.6246, 0.6246, 0.6246], ["In", "4c", 0.25, 0.25, 0.25]], "relaxed_in": "r²SCAN", "before_relaxation": {"source": "a calculated one from the Materials Project", "space_group": "F-43m", "cell": {"a": 7.164}, "sites": [["Dy", "4a", 0, 0, 0], ["Cu", "16e", 0.6247, 0.6247, 0.6247], ["In", "4c", 0.25, 0.25, 0.25]]}}, "values": {"formation_energy_eV_per_atom": -0.323, "energy_above_hull_meV_per_atom": 0, "band_gap_eV": 0.0, "states_at_fermi_level_per_eV_per_atom": 0.04, "unenhanced_sommerfeld_coefficient_mJ_per_K2_per_mol_of_atoms": 0.1, "density_g_per_cm3": 9.61, "volume_Å3_per_atom": 15.31, "magnetic_order_without_4f_moments": "none", "dimensions_of_bonding": 3, "is_polar": false, "nearest_neighbours_Å": {"Cu–Cu": 2.52, "Cu–In": 2.97, "Dy–Cu": 2.97}, "neighbours": {"Dy": "12 Cu at 2.97 Å and 4 In at 3.10 Å", "Cu": "6 Cu (3 at 2.52 and 3 at 2.54 Å), 3 In at 2.97 Å and 3 Dy at 2.97 Å [icosahedron]", "In": "12 Cu at 2.97 Å and 4 Dy at 3.10 Å"}, "lowest_mixture_of_other_formulas": [{"formula": "DyCu5In", "space_group": "Pnma", "share_of_atoms": 0.875, "formation_energy_eV_per_atom": -0.255, "structure_is_by_analogy": true}, {"formula": "DyCuIn", "space_group": "P-62m", "share_of_atoms": 0.125, "formation_energy_eV_per_atom": -0.508, "structure_is_from": "the Materials Project"}], "energy_above_that_mixture_meV_per_atom": -36}, "notes_on_the_results": {"notes": ["The relaxed crystal is itself among the listed phases, one from the Materials Project, and the Materials Project or the COD lists a sample in its space group.", "No lower state came from starting with parallel spins.", "It has no gap, as the valence and conduction bands overlap, by at least 0.29 eV."]}, "run_times": {"relaxation_and_ground_state": ["The learned potential PET-OMat, first guess at the structure, which DFT may not use (6 atoms): 9 s on 4 vCPUs (AMD EPYC).", "Our DFT code, r²SCAN single point, 5 runs (6 atoms): from 6 s (7×7×7 k-mesh, light settings) to 9 s (7×7×7 k-mesh, spin-polarised, light settings) on 4 vCPUs (AMD EPYC), summing to 39 s.", "Our DFT code, r²SCAN relaxation, 2 runs (6 atoms): 12 s (6×6×6 k-mesh, 5 steps) and 12 s (432 k-points, 6 steps) on 4 vCPUs (AMD EPYC).", "Our DFT code, r²SCAN single point with band energies, 3 runs (6 atoms, 8×8×8 k-mesh): from 9 s (bands at 6 k-points) to 24 s (bands at 256 k-points) on 4 vCPUs (AMD EPYC), summing to 46 s.", "Together these used 7.9 vCPU-minutes."]}}